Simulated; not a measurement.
{"formula": "C10H18AuClCuN4O4", "space_group": "C222_1", "property": "band gap", "method": {"name": "HSE06, without phonons or spin–orbit coupling, but for the values that name the coupling", "program": "dft", "known_error": "In our tests on nine magnetic oxides of copper, HSE06's gap was always wider than the measured one, by 1.4 eV on average."}, "notes": ["Excitations within a partly filled d shell can absorb light far below this gap.", "That is with the moments along c, and is only an estimate, since a magnet's band edges may be other states in the two methods.", "Coordinates of k are in the reciprocal axes of the conventional cell.", "The remaining notes are on the crystal's structure and ground state.", "r²SCAN+rVV10 can choose the wrong magnetic order, or give one to a crystal that really has none."], "caution": "The crystal's structure or ground state is in some doubt; see the notes after the results.", "structure": {"cell": {"a": 7.033, "b": 17.453, "c": 12.605}, "sites": [["N", "8c", 0.0143, 0.1468, 0.1415], ["N", "8c", 0.0188, 0.3125, 0.1417], ["H", "8c", 0.0372, 0.2447, 0.4926], ["H", "8c", 0.0389, 0.3442, 0.5182], ["H", "8c", 0.0436, 0.4557, 0.4452], ["H", "8c", 0.01, 0.4205, 0.8482], ["H", "8c", 0.1625, 0.3153, 0.1294], ["H", "8c", 0.1754, 0.4553, 0.1233], ["H", "8c", 0.1947, 0.4683, 0.6966], ["H", "8c", 0.1961, 0.3832, 0.3011], ["H", "8c", 0.2305, 0.3014, 0.4479], ["Cu", "4b", 0, 0.2262, 0.25], ["Au", "4a", 0.0119, 0, 0], ["C", "8c", 0.0123, 0.0928, 0.0882], ["C", "8c", 0.0202, 0.4563, 0.1338], ["C", "8c", 0.0392, 0.4716, 0.6938], ["C", "8c", 0.0403, 0.3846, 0.3059], ["C", "8c", 0.0774, 0.3001, 0.4607], ["O", "8c", 0.0567, 0.1758, 0.6617], ["O", "8c", 0.1576, 0.2725, 0.7819], ["Cl", "4b", 0, 0.7757, 0.25]], "relaxed_in": "r²SCAN+rVV10", "starting_structure": "a measured one from the Crystallography Open Database"}, "values": {"band_gap_eV": 3.96, "gap_type": "direct", "valence_top_at": "zone-boundary point k = (0, 0, 0.5)", "conduction_bottom_at": "zone-boundary point k = (0, 0, 0.5)", "least_direct_gap_eV": 3.96, "band_gap_with_spin_orbit_eV": 3.95, "sizes_of_the_largest_moments_within_atomic_spheres_μB": {"Cu": 0.71}}, "ground_state": {"method": "r²SCAN+rVV10", "program": "dft", "energy_above_hull_meV_per_atom": 423, "band_gap_eV": 1.81, "band_gap_with_spin_orbit_eV": 1.8, "magnetic_order": "antiferromagnetic", "kind_of_order_is_decided_in_this_method": false}, "notes_on_the_results": {"notes": ["The valence bands are as high at the zone-boundary point k = (0.5, 0.5, 0), to within 0.01 eV.", "The gap with spin–orbit coupling is HSE06's, less the 0.01 eV that the coupling takes from the gap in r²SCAN+rVV10 on this structure.", "The remaining notes are on the crystal's structure and ground state.", "The magnetic order is undecided, since the lowest states are too close to rank with confidence. The spins lie 7.0 Å or more apart and hardly couple, so they would be paramagnetic at all but the lowest temperatures.", "The gap depends on the order: in r²SCAN+rVV10 and on the same k-points, another state, with a net moment of 1.0 μB per formula unit, has a gap that is 0.09 eV narrower."]}, "run_times": {"this_property": ["HSE06 single point with band energies (78 atoms, 12 k-points, bands at 4 k-points, spin-polarised): 3.1 min on 32 vCPUs (Intel Xeon)."]}}